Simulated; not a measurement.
{"formula": "Pd6ZnIn3", "space_group": "P2_1/m", "property": "plasma frequency and Fermi velocity", "method": {"name": "r²SCAN", "program": "The DFT code and BoltzTraP2 26.3.1", "known_error": "In our tests on 28 metals, its plasma frequencies missed the measured ones by 13% in the median and were mostly too high, most of all in the magnets Fe and FeSn, at 1.7 and 2.6 times the measured."}, "notes": ["BoltzTraP2 interpolated the bands from 10023 irreducible k-points. The sums over the Fermi surface are at 300 K, without spin–orbit coupling. The plasma frequency is Drude's, unscreened. All electrons are taken to have one mean free path λ, which isn't calculated. Correlations that make electrons heavier are left out."], "structure": {"cell": {"a": 7.561, "b": 4.634, "c": 9.953, "beta": 111.62}, "sites": [["Pd", "2e", 0.0354, 0.25, 0.422], ["Pd", "2e", 0.257, 0.25, 0.0099], ["Pd", "2e", 0.3438, 0.25, 0.321], ["Pd", "2e", 0.4359, 0.25, 0.6354], ["Pd", "2e", 0.643, 0.25, 0.1965], ["Pd", "2e", 0.8317, 0.25, 0.8221], ["Zn", "2e", 0.5466, 0.25, 0.9144], ["In", "2e", 0.1381, 0.25, 0.7167], ["In", "2e", 0.7137, 0.25, 0.5126], ["In", "2e", 0.9646, 0.25, 0.1175]], "relaxed_in": "r²SCAN", "starting_structure": "a calculated one from the Alexandria database"}, "values": {"plasma_frequency_eV": 5.2, "rms_fermi_velocity_1e5_m_per_s": 7.15, "resistivity_times_mean_free_path_1e-16_ohm_m2": 14.0, "lowest_plasma_frequency_eV": 4.34, "highest_plasma_frequency_eV": 6.17, "resistivity_times_mean_free_path_along_best_axis_1e-16_ohm_m2": 10.1, "resistivity_times_mean_free_path_along_worst_axis_1e-16_ohm_m2": 20.1}, "ground_state": {"method": "r²SCAN", "program": "dft", "energy_above_hull_meV_per_atom": 46, "magnetic_order": "none"}, "notes_on_the_results": {"notes": ["The plasma frequency is 6.17 eV along b, 4.93 at 5° from c and 4.34 at 5° from the normal to the bc plane, with a root mean square of 5.20. On their own k-mesh, these sums have 0.33 states per eV and atom at the Fermi level.", "The resistivity times λ is 10.1 × 10⁻¹⁶ Ω m² along b, 15.3 at 9° from c and 20.1 at 9° from the normal to the bc plane, with a harmonic mean of 14.0."]}, "run_times": {"this_property": ["r²SCAN single point with band energies, 34 runs (20 atoms, 140 k-points): from 21 s (bands at 180 k-points) to 2.7 min (bands at 320 k-points) on 16 vCPUs, summing to 48 min.", "BoltzTraP2, band interpolation and Boltzmann transport, 4 runs (20 atoms): from 8 s (10 bands, 75 irreducible k-points) to 17 s (11 bands, 1,332 irreducible k-points) on 4 vCPUs (AMD EPYC), summing to 46 s.", "BoltzTraP2, band interpolation and Boltzmann transport, 2 runs (20 atoms, 11 bands): 35 s (3,596 irreducible k-points) and 4.5 min (10,023 irreducible k-points) on 32 vCPUs (Intel Xeon).", "Together these used 16 vCPU-hours."]}}